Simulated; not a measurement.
{"formula": "AgBS4O14", "space_group": "P2_1/c", "property": "refractive index and optical absorption", "method": {"name": "r²SCAN by independent particles, moved to HSE06's gap, without excitons, local fields, phonons or spin–orbit coupling", "program": "dft", "known_error": "In our tests on 54 crystals with direct gaps over 1.2 eV, it missed the refractive index measured below the gap by 3% on average, while Abbe numbers were about a quarter too high, and absorption near the edge was often only half the measured."}, "notes": ["The remaining notes are on the crystal's structure and ground state.", "r²SCAN puts Cu's and Ag's filled d levels too high, so such a compound's gap is typically 0.8 to 1.5 eV too narrow, and can close."], "caution": "Some of these results are doubtful; see the notes after them.", "structure": {"cell": {"a": 10.995, "b": 8.699, "c": 12.891, "beta": 109.35}, "sites": [["Ag", "4e", 0.2055, 0.2325, 0.0765], ["B", "4e", 0.2605, 0.7232, 0.3334], ["S", "4e", 0.0843, 0.6184, 0.677], ["S", "4e", 0.118, 0.5989, 0.9057], ["S", "4e", 0.305, 0.0789, 0.8548], ["S", "4e", 0.4467, 0.6211, 0.265], ["O", "4e", 0.0416, 0.1498, 0.8957], ["O", "4e", 0.0374, 0.7243, 0.9115], ["O", "4e", 0.0651, 0.5269, 0.7817], ["O", "4e", 0.1321, 0.0299, 0.4756], ["O", "4e", 0.1478, 0.7309, 0.23], ["O", "4e", 0.1711, 0.527, 0.6421], ["O", "4e", 0.2233, 0.1307, 0.7502], ["O", "4e", 0.252, 0.6552, 0.9088], ["O", "4e", 0.2567, 0.5742, 0.3857], ["O", "4e", 0.3392, 0.1781, 0.9474], ["O", "4e", 0.3704, 0.5846, 0.1557], ["O", "4e", 0.3835, 0.7462, 0.3148], ["O", "4e", 0.4202, 0.1552, 0.2076], ["O", "4e", 0.4433, 0.0259, 0.8446]], "relaxed_in": "r²SCAN", "starting_structure": "a guess, made by putting other elements into another crystal's structure, and relaxing or resizing it with learned potentials"}, "values": {"refractive_index_at_long_wavelengths": 1.56, "electronic_permittivity": 2.42, "refractive_index_at_589_nm": 1.57, "refractive_index_at_589_nm_by_polarisation": {"along b": 1.56, "at 14° from a": 1.56, "at 34° from c": 1.58}, "birefringence_at_long_wavelengths": 0.02, "birefringence_at_589_nm": 0.021, "abbe_number": 73, "onset_of_direct_absorption_at_1_per_μm_eV": 6.68, "onset_above_band_gap_eV": 0.75, "onset_of_direct_absorption_at_10_per_μm_eV": 7.63, "direct_absorption_at_589_nm_per_μm": 0, "efficiency_of_an_ideal_solar_cell_0.5_μm_thick_by_direct_absorption_percent": 0.0}, "ground_state": {"method": "r²SCAN", "program": "dft", "energy_above_hull_meV_per_atom": 0, "magnetic_order": "none"}, "notes_on_the_results": {"notes": ["Every transition is moved up by 1.53 eV, which makes the least direct gap 5.93 eV, as in HSE06. That is also its band gap.", "The transition across r²SCAN's least direct gap, at Γ, is weak: its Kane energy 2|p|²/m is 0.01 eV, as a mean over polarisations. That is summed over the 4 transitions within about 0.03 eV of the lowest. The first transition at that point whose mean Kane energy is 1 eV or more lies 2.87 eV higher.", "Direct absorption that is under 1 per μm, but can still matter in a thick piece, begins at the least direct gap of 5.93 eV.", "Some polarisation reaches 1 per μm at 6.59 eV, and at 7.20 eV all of them do, a spread of 0.61 eV. The first polarisation lies nearly perpendicular to the ab plane and the last along b, 90° apart. In between, the strongest absorption falls back to 1.2 per μm, at 6.75 eV.", "Up to 13 eV, the mean ε₂, smoothed by 0.1 eV, has peaks of 0.51 at 7.7 eV and 2.9 at 12.0 eV.", "Spin–orbit coupling, which is left out, narrows the least direct gap by 0.12 eV, and may move the onsets by as much.", "The onsets share the error of HSE06's gap. In our tests on crystals other than halides to which it gave 4 to 6 eV, HSE06 missed 14 measured band gaps by 0.4 eV on average, nearly always too narrow, and 28 edges of absorption by as much, either way."]}, "run_times": {"this_property": ["HSE06 single point with band energies (80 atoms, 6 k-points, bands at 6 k-points): 1.8 min on 32 vCPUs (Intel Xeon).", "r²SCAN single point with independent-particle optics (80 atoms, 18 k-points, 504 bands, k·p interpolation between the k-points): 86 s on 16 vCPUs (AMD EPYC).", "r²SCAN single point with independent-particle optics (80 atoms, 18 k-points, 1 k-point for the optics, 139 empty bands): 54 s on 16 vCPUs (AMD EPYC).", "Together these used 96 vCPU-minutes."]}}